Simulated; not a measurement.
{"film": "amorphous Ga–Zn oxide (Ga:Zn = 5:1)", "defect": "one added H", "method": "Plane-wave PAW DFT in VASP 6.6.1, with the potentials In_d, Ga_d_GW, Zn, O and H, at 450 eV, in a periodic amorphous cell of about 72 metal atoms, made self-consistent at the one k-point (¼, ¼, ¼). Each run begins with a rough one in PBEsol, which in a charged cell gives a BRMIX warning, as it starts from neutral atoms. Every run is a single point at a structure that r²SCAN relaxed in our DFT code, in a cell that a learned potential had quenched. A defect's structure is a minimum from a search about one site. It needn't be the lowest there, nor its charge the stable one. The cell has one defect for about 100 O, and a uniform background cancels any charge. Its O are matched to the perfect film's by the least movement, which also names any vacant site, and a distance from the defect is from the nearest of that site and its H. r²SCAN and LAK are meta-GGAs, and HSE06 is a screened hybrid. A shift is a core electron's binding energy, as XPS sees it, less its element's mean in the perfect cell. An initial-state shift has no hole, and is that of the depth of r²SCAN's 1s level, for the metals too. A shift with the hole comes from the cost in total energy of taking an electron from one atom's O 1s, In 3d, Ga 2p or Zn 2p shell and out of the cell, while the valence electrons relax, without spin, and the atoms and the other core electrons are held. That cost less the 1s level's depth is set against its mean over eight O, or two atoms of that metal, drawn at random from the perfect cell, and the difference is added to the initial-state shift. A defect's cell is aligned with the perfect one on the levels of the half of the atoms that lie furthest from the defect. The atoms described are any hydroxyl's O, the nearest metal to any H on metal and, where electrons are trapped, the nearby metal or pair of metals whose spheres gain most s electrons in r²SCAN. Beside an H, those must also match the metals that hold the electrons in our DFT code. If that leaves no O or no metal, the most changed one is added, which is that within 4 Å whose 1s level the defect moves most, up or down. In, Ga and Zn count as bonded to O within 2.65, 2.35 and 2.5 Å, and to H within 2.45, 2.2 and 2.25, and H to O within 1.3.", "film's_making": "The film is modelled by 8 cubic, periodic and stoichiometric cells of 174 atoms, with no surface and no hydrogen of their own. A learned potential cooled each from a melt, at 10 K/ps from 1,900 to 700 K, at no pressure. r²SCAN relaxed the cells to zero pressure, though a cube keeps a shear stress of about 1 GPa, and aged them: it put a vacancy (neutral, and +2) or a proton at each O, or a hydride beside each metal atom, relaxed, undid that and relaxed again, and kept any form that was over 0.04 eV lower with no O–O or metal–metal bond. A wider search can still find lower ones. A sputtered or ALD film isn't made so, and its structure may differ.", "known_errors": "An initial-state shift can have the wrong sign beside a defect: in our first 450 or so defects, r²SCAN's hole added 0.4 to 1.0 eV at a hydroxyl, and took 0.3 to 1.0 eV from a metal with trapped electrons, 0.2 ± 0.1 from a hydride's metal and 0.1 ± 0.2 from an O beside a vacancy. Beside a charged defect that was alone, with no free carriers, the shifts would be roughly 0.2 eV higher for each positive charge and lower for each negative one, which can be 100% of them, and that isn't added. The few drawn atoms leave the zero of the shifts with a hole unsure by about 0.04 eV, or 8% of a shift of 0.5 eV. In five defects' cells, a cutoff of 600 eV or four k-points moved r²SCAN's shifts by at most 0.01 eV, or 2% of their mean size. Between gases, such shifts were within about 5% of those of PySCF with all electrons, though each metal had only two or three gases. No larger cell was tried, and no second code has repeated a film.", "lab_check": "Against hydroxyls' measured O 1s shifts in eight crystalline hydroxides and oxyhydroxides, r²SCAN's were 14% (0.16 eV) off on average, mostly too small, which passes our bar of 25%. LAK's and HSE06's were 12% off. In amorphous InGaZnO₄, ZnGa₂O₄ and ZnAl₂O₄, seven separations of O 1s from a metal's line, less the same in that metal's own oxide, were 92% (0.23 eV) off in r²SCAN, which misses that bar, though the sources themselves scatter by 0.1 to 0.3 eV. The shifts of metal–metal bonds in GaSe and InSe had the right sign and were 33% too small, but are too few for a test. No shift at a vacancy or a hydride was checked.", "series": "XPS shifts: added H atoms in amorphous Ga–Zn oxide (Ga:Zn = 5:1)", "cell": {"name": "cell 4, site 147", "atoms_with_no_defect": "Ga60 Zn12 O102", "side_Å": 12.78, "film's_density_g/cm³": 5.2}, "charge": "−1", "hydrogen_is": "H on metal", "atoms_within_4_Å_of_the_defect_or_described_below,_by_their_numbers_in_this_cell,_xyz_in_Å": "H 174: 0.00 0.00 0.00; Ga 26: -0.30 1.37 -0.98; Zn 66: -0.15 -0.53 1.64; O 147: 1.66 1.34 -1.40; O 158: -2.15 1.34 -0.45; O 146: -1.35 -0.37 -2.18; O 74: 1.62 0.10 2.21; O 140: -1.28 0.99 2.40; O 162: 1.25 -2.35 1.17; O 121: 0.27 2.91 0.06; Ga 17: -2.87 -0.38 -0.81; Ga 7: 2.60 -1.13 1.26; O 110: -1.66 -1.77 2.02; O 73: -2.23 -2.16 -0.61; Ga 0: -0.99 -2.25 -2.10; Ga 25: -2.69 1.39 1.34; Ga 52: 2.07 2.68 -0.11; Ga 9: 3.09 0.20 -1.74; O 149: 3.54 -0.49 -0.11; O 112: -0.67 2.36 -2.81; O 94: 0.26 -3.46 -1.39; O 133: -3.77 -0.09 1.02; Ga 28: -2.21 -3.15 0.93; Ga 57: -1.28 0.66 -3.72", "about_this_form": ["This form came from a search for H on metal, which usually isn't the lowest at this charge: in r²SCAN a hydroxyl beside a metal–metal bond is often lower.", "The film doesn't go back once this defect is undone, so its changes include a lasting rearrangement."], "atoms": [{"line": "O 1s of atom 158", "is": "the most changed O within 4 Å", "neighbours_(and_how_many_O_each_metal_has)": "Ga at 1.87 Å (4 O), Ga at 1.90 Å (5 O), Ga at 1.92 Å (4 O)", "from_the_defect_Å": 2.57, "in_the_perfect_film": "Ga at 1.83 Å (4 O), Ga at 1.86 Å (4 O), Ga at 1.94 Å (5 O)", "moved_from_there_Å": 0.38, "initial-state_shift_in_r²SCAN_eV": -0.04, "of_which_the_change_from_the_perfect_film_eV": -0.48, "shift_with_the_hole_eV": {"r²SCAN": -0.07, "LAK": -0.06, "HSE06": -0.06}}, {"line": "Ga 2p of atom 26", "is": "the nearest metal to an H on metal", "neighbours": "O at 1.92, 1.94, 2.01 and 2.11 Å; H at 1.71 Å; nearest metal Ga at 2.85 Å", "from_the_defect_Å": 1.71, "in_the_perfect_film": "O at 1.83, 1.87, 1.89 and 1.89 Å; nearest metal Ga at 2.76 Å", "moved_from_there_Å": 0.56, "initial-state_shift_in_r²SCAN_eV": 0.45, "of_which_the_change_from_the_perfect_film_eV": -0.21, "shift_with_the_hole_eV": {"r²SCAN": 0.21, "LAK": 0.28, "HSE06": 0.25}}], "other_atoms_within_4_Å": {"columns": "the atom (and its neighbours), its distance from the defect in Å, its initial-state shift in r²SCAN, and the change in that from the perfect film, in eV", "rows": ["Zn 66 (4 O and 1 H, was 4 O) 1.74 0.02 -0.36", "O 147 (Ga3) 2.56 0.06 -0.40", "O 146 (Ga3) 2.59 0.06 0.37", "O 74 (Ga2Zn) 2.75 -0.48 -0.31", "O 140 (Ga2Zn) 2.89 -0.14 -0.18", "O 162 (Ga2Zn2, was Ga2Zn) 2.91 -0.45 -0.20", "O 121 (Ga3) 2.92 -0.06 -0.13", "Ga 17 (5 O) 3.00 0.11 0.03", "Ga 7 (4 O) 3.10 -0.67 -0.10", "O 110 (Ga2Zn) 3.16 -0.10 -0.19", "O 73 (Ga3) 3.17 0.02 0.04", "Ga 0 (5 O) 3.23 -0.12 0.20", "Ga 25 (4 O) 3.31 -0.07 -0.25", "Ga 52 (4 O) 3.39 0.04 -0.10", "Ga 9 (4 O) 3.55 -0.11 -0.11", "O 149 (Ga2Zn) 3.57 -0.22 -0.03", "O 112 (Ga4) 3.73 0.66 -0.25", "O 94 (Ga3) 3.74 -0.26 -0.03", "O 133 (Ga3) 3.91 0.17 -0.10", "Ga 28 (4 O) 3.96 0.05 0.03", "Ga 57 (5 O) 3.99 0.30 0.04"]}, "initial-state_shifts_in_r²SCAN_of_the_cell's_102_O": {"mean_change_from_the_perfect_film_of_the_13_within_4_Å_eV": -0.15, "greatest_eV": {"here": 0.7, "at_the_same_sites_in_the_perfect_film": 0.96}, "number_over_+0.8_eV": {"here": 0, "at_the_same_sites_in_the_perfect_film": 2}}, "rough_addition_to_the_shifts_beside_the_defect_if_it_were_alone,_with_no_background_or_free_carriers,_as_a_point_charge_in_the_film's_calculated_static_permittivity_eV": -0.24, "mean_seconds_for_one_hole_on_16_vCPUs,_with_the_last_two_starting_from_r²SCAN's_orbitals": {"the start in PBEsol": 266, "r²SCAN": 350, "LAK": 361, "HSE06": 2644}, "run_times": ["r²SCAN ground state, with core levels and field gradients, in VASP, 2 runs (174 to 175 atoms): 527 to 658 s each on 16 vCPUs (AMD EPYC, Intel Xeon).", "single points with a core hole in r²SCAN, then LAK, then HSE06, in VASP, 2 runs (175 atoms): 3,481 to 3,762 s each on 16 vCPUs (AMD EPYC, Intel Xeon).", "LAK ground state, with core levels and field gradients, in VASP (175 atoms): 804 s on 16 vCPUs (Intel Xeon).", "HSE06 ground state, with core levels and field gradients, in VASP (175 atoms): 3,437 s on 16 vCPUs (AMD EPYC)."]}